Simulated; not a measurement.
{"series": "Wet etching by water, with 3 further water molecules: Si(OH)₂ in a ring of O and SiH₂", "what_changes": "the ring's size", "about": "These values are gathered from the members' own records, and the series may have further members that aren't given here. A pair of members is compared in the methods that have both. The methods disagree on it if two put it in opposite orders, each by more than any stated margin, and it's otherwise too close to tell if one is within that margin. Signs are counted likewise. A percentage is null where the mean size is within the margin. Agreement between methods doesn't show that they're right.", "quantities": [{"quantity": "the free-energy barrier at 25 °C, in kJ/mol, as the largest rise from the separate reactants, their complex or an intermediate", "methods_and_checks": ["Each cluster is a free molecule, whose name gives the bond that breaks after a dash, or as atoms 1 and 2 of its SMILES, and one step's rate isn't a film's etch rate. The functionals' values are def2-TZVPD single points by PySCF 2.15.1, in SMD water unless another continuum is named, on B3LYP-D4's structures, which a learned potential proposed, and with B3LYP-D4's vibrations. Any CCSD(T) is Psi4 1.11's DLPNO, with MP2's correction to the basis limit and ωB97M-V's solvation. The separate reactants are the cluster alone, and the etchant with its waters, each at 1 mol/L but for water, which is pure. Every method's barrier is along the path whose top is the lowest found by ωB97M-V, though it may start from a minimum beside that path, and every method's highest free energy is on that same path, which needn't be the lowest by the other methods. These calculations missed their check against measurements. ωB97M-V's barriers are 13 kJ/mol (17%) off on average for molecules in water, and order 49 of 53 clearly different pairs rightly, but its differences are about as far off as the measured ones are large. Against films' etch rates it's 27 kJ/mol (30%) off for Si, Ge and their compounds, and 44 (54%) too low for metals' oxides. It orders only 24 of 35 clear pairs of films rightly, and wrongly makes nitride faster than silica in dilute HF, and Ge slower than Si in H₂O₂."], "members": [{"member": "Si(OH)₂–O in the ring Si(OH)₂O(SiH₂O)", "note": "Associative. Its record lists a doubt.", "ωB97M-V": 30.6, "PBE0-D3(BJ)": 26.3, "r²SCAN-D4": 20.6, "LC-ωPBE-D3(BJ)": 31.9, "CCSD(T)": 39.2, "ωB97M-V in C-PCM": 43.0}, {"member": "Si(OH)₂–O in the ring Si(OH)₂O(SiH₂O)₂", "note": "Associative.", "ωB97M-V": 82.4, "PBE0-D3(BJ)": 76.6, "r²SCAN-D4": 68.4, "LC-ωPBE-D3(BJ)": 81.3, "ωB97M-V in C-PCM": 88.5}, {"member": "Si(OH)₂–O in the ring Si(OH)₂O(SiH₂O)₃", "note": "Associative.", "ωB97M-V": 87.1, "PBE0-D3(BJ)": 84.3, "r²SCAN-D4": 76.1, "LC-ωPBE-D3(BJ)": 84.1, "ωB97M-V in C-PCM": 95.9}, {"member": "Si(OH)₂–O in the ring Si(OH)₂O(SiH₂O)₄", "note": "Associative.", "ωB97M-V": 80.3, "PBE0-D3(BJ)": 77.6, "r²SCAN-D4": 69.3, "LC-ωPBE-D3(BJ)": 78.3, "ωB97M-V in C-PCM": 90.3}], "agreement": {"margin": 4.0, "all methods": {"on_each_member's_sign": {"agree": 4, "disagree": 0}, "on_each_pair's_order": {"agree": 4, "disagree": 0, "too_close_to_tell": 2}}, "PBE0-D3(BJ) against ωB97M-V": {"on_each_member's_sign": {"agree": 4, "disagree": 0}, "on_each_pair's_order": {"agree": 5, "disagree": 0, "too_close_to_tell": 1}, "mean_difference": -3.9, "mean_absolute_difference_as_percent_of_the_mean_size": 5.6, "mean_absolute_difference_in_changes_between_members_as_percent_of_their_mean_size": 6.3}, "r²SCAN-D4 against ωB97M-V": {"on_each_member's_sign": {"agree": 4, "disagree": 0}, "on_each_pair's_order": {"agree": 5, "disagree": 0, "too_close_to_tell": 1}, "mean_difference": -11.5, "mean_absolute_difference_as_percent_of_the_mean_size": 16.4, "mean_absolute_difference_in_changes_between_members_as_percent_of_their_mean_size": 7.0}, "LC-ωPBE-D3(BJ) against ωB97M-V": {"on_each_member's_sign": {"agree": 4, "disagree": 0}, "on_each_pair's_order": {"agree": 4, "disagree": 0, "too_close_to_tell": 2}, "mean_difference": -1.2, "mean_absolute_difference_as_percent_of_the_mean_size": 2.6, "mean_absolute_difference_in_changes_between_members_as_percent_of_their_mean_size": 8.0}, "ωB97M-V in C-PCM against ωB97M-V": {"on_each_member's_sign": {"agree": 4, "disagree": 0}, "on_each_pair's_order": {"agree": 5, "disagree": 0, "too_close_to_tell": 1}, "mean_difference": 9.33, "mean_absolute_difference_as_percent_of_the_mean_size": 13.3, "mean_absolute_difference_in_changes_between_members_as_percent_of_their_mean_size": 11.7}}}, {"quantity": "the path's highest free energy above the separate reactants at 25 °C, in kJ/mol", "methods_and_checks": ["Each cluster is a free molecule, whose name gives the bond that breaks after a dash, or as atoms 1 and 2 of its SMILES, and one step's rate isn't a film's etch rate. The functionals' values are def2-TZVPD single points by PySCF 2.15.1, in SMD water unless another continuum is named, on B3LYP-D4's structures, which a learned potential proposed, and with B3LYP-D4's vibrations. Any CCSD(T) is Psi4 1.11's DLPNO, with MP2's correction to the basis limit and ωB97M-V's solvation. The separate reactants are the cluster alone, and the etchant with its waters, each at 1 mol/L but for water, which is pure. Every method's barrier is along the path whose top is the lowest found by ωB97M-V, though it may start from a minimum beside that path, and every method's highest free energy is on that same path, which needn't be the lowest by the other methods. These calculations missed their check against measurements. ωB97M-V's barriers are 13 kJ/mol (17%) off on average for molecules in water, and order 49 of 53 clearly different pairs rightly, but its differences are about as far off as the measured ones are large. Against films' etch rates it's 27 kJ/mol (30%) off for Si, Ge and their compounds, and 44 (54%) too low for metals' oxides. It orders only 24 of 35 clear pairs of films rightly, and wrongly makes nitride faster than silica in dilute HF, and Ge slower than Si in H₂O₂."], "members": [{"member": "Si(OH)₂–O in the ring Si(OH)₂O(SiH₂O)", "ωB97M-V": 30.6, "PBE0-D3(BJ)": 26.3, "r²SCAN-D4": 18.3, "LC-ωPBE-D3(BJ)": 31.9, "CCSD(T)": 39.2, "ωB97M-V in C-PCM": 43.0}, {"member": "Si(OH)₂–O in the ring Si(OH)₂O(SiH₂O)₂", "ωB97M-V": 82.4, "PBE0-D3(BJ)": 76.6, "r²SCAN-D4": 68.4, "LC-ωPBE-D3(BJ)": 81.3, "ωB97M-V in C-PCM": 88.5}, {"member": "Si(OH)₂–O in the ring Si(OH)₂O(SiH₂O)₃", "ωB97M-V": 87.1, "PBE0-D3(BJ)": 84.3, "r²SCAN-D4": 76.1, "LC-ωPBE-D3(BJ)": 84.1, "ωB97M-V in C-PCM": 95.9}, {"member": "Si(OH)₂–O in the ring Si(OH)₂O(SiH₂O)₄", "ωB97M-V": 80.3, "PBE0-D3(BJ)": 77.6, "r²SCAN-D4": 69.3, "LC-ωPBE-D3(BJ)": 78.3, "ωB97M-V in C-PCM": 90.3}], "agreement": {"margin": 4.0, "all methods": {"on_each_member's_sign": {"agree": 4, "disagree": 0}, "on_each_pair's_order": {"agree": 4, "disagree": 0, "too_close_to_tell": 2}}, "PBE0-D3(BJ) against ωB97M-V": {"on_each_member's_sign": {"agree": 4, "disagree": 0}, "on_each_pair's_order": {"agree": 5, "disagree": 0, "too_close_to_tell": 1}, "mean_difference": -3.9, "mean_absolute_difference_as_percent_of_the_mean_size": 5.6, "mean_absolute_difference_in_changes_between_members_as_percent_of_their_mean_size": 6.3}, "r²SCAN-D4 against ωB97M-V": {"on_each_member's_sign": {"agree": 4, "disagree": 0}, "on_each_pair's_order": {"agree": 5, "disagree": 0, "too_close_to_tell": 1}, "mean_difference": -12.1, "mean_absolute_difference_as_percent_of_the_mean_size": 17.2, "mean_absolute_difference_in_changes_between_members_as_percent_of_their_mean_size": 6.0}, "LC-ωPBE-D3(BJ) against ωB97M-V": {"on_each_member's_sign": {"agree": 4, "disagree": 0}, "on_each_pair's_order": {"agree": 4, "disagree": 0, "too_close_to_tell": 2}, "mean_difference": -1.2, "mean_absolute_difference_as_percent_of_the_mean_size": 2.6, "mean_absolute_difference_in_changes_between_members_as_percent_of_their_mean_size": 8.0}, "ωB97M-V in C-PCM against ωB97M-V": {"on_each_member's_sign": {"agree": 4, "disagree": 0}, "on_each_pair's_order": {"agree": 5, "disagree": 0, "too_close_to_tell": 1}, "mean_difference": 9.33, "mean_absolute_difference_as_percent_of_the_mean_size": 13.3, "mean_absolute_difference_in_changes_between_members_as_percent_of_their_mean_size": 11.7}}}, {"quantity": "the free energy of the whole reaction with the neutral reagent, between separate molecules with no explicit water at 25 °C, in kJ/mol", "methods_and_checks": ["Each cluster is a free molecule, whose name gives the bond that breaks after a dash, or as atoms 1 and 2 of its SMILES, and one step's rate isn't a film's etch rate. The functionals' values are def2-TZVPD single points by PySCF 2.15.1, in SMD water unless another continuum is named, on B3LYP-D4's structures, which a learned potential proposed, and with B3LYP-D4's vibrations. Any CCSD(T) is Psi4 1.11's DLPNO, with MP2's correction to the basis limit and ωB97M-V's solvation. The separate reactants are the cluster alone, and the etchant with its waters, each at 1 mol/L but for water, which is pure.", "Against eight measured equilibria, ωB97M-V's net reactions are 28 kJ/mol (109%) too favourable for the four in which HF replaces a borate's OH, and 6 (47%) off on average for the rest."], "members": [{"member": "Si(OH)₂–O in the ring Si(OH)₂O(SiH₂O)", "ωB97M-V": -83.4, "PBE0-D3(BJ)": -82.4, "r²SCAN-D4": -86.9, "LC-ωPBE-D3(BJ)": -82.0, "CCSD(T)": -84.0, "ωB97M-V in C-PCM": -86.4}, {"member": "Si(OH)₂–O in the ring Si(OH)₂O(SiH₂O)₂", "ωB97M-V": 13.3, "PBE0-D3(BJ)": 10.5, "r²SCAN-D4": 8.9, "LC-ωPBE-D3(BJ)": 15.4, "CCSD(T)": 15.5, "ωB97M-V in C-PCM": 12.3}, {"member": "Si(OH)₂–O in the ring Si(OH)₂O(SiH₂O)₃", "ωB97M-V": 27.7, "PBE0-D3(BJ)": 26.9, "r²SCAN-D4": 25.2, "LC-ωPBE-D3(BJ)": 29.2, "CCSD(T)": 32.8, "ωB97M-V in C-PCM": 27.3}, {"member": "Si(OH)₂–O in the ring Si(OH)₂O(SiH₂O)₄", "ωB97M-V": 24.7, "PBE0-D3(BJ)": 22.2, "r²SCAN-D4": 21.4, "LC-ωPBE-D3(BJ)": 25.4, "CCSD(T)": 28.8, "ωB97M-V in C-PCM": 24.4}], "agreement": {"margin": 4.0, "all methods": {"on_each_member's_sign": {"agree": 4, "disagree": 0}, "on_each_pair's_order": {"agree": 5, "disagree": 0, "too_close_to_tell": 1}}, "PBE0-D3(BJ) against ωB97M-V": {"on_each_member's_sign": {"agree": 4, "disagree": 0}, "on_each_pair's_order": {"agree": 5, "disagree": 0, "too_close_to_tell": 1}, "mean_difference": -1.28, "mean_absolute_difference_as_percent_of_the_mean_size": 4.8, "mean_absolute_difference_in_changes_between_members_as_percent_of_their_mean_size": 3.8}, "r²SCAN-D4 against ωB97M-V": {"on_each_member's_sign": {"agree": 4, "disagree": 0}, "on_each_pair's_order": {"agree": 5, "disagree": 0, "too_close_to_tell": 1}, "mean_difference": -3.43, "mean_absolute_difference_as_percent_of_the_mean_size": 9.2, "mean_absolute_difference_in_changes_between_members_as_percent_of_their_mean_size": 1.7}, "LC-ωPBE-D3(BJ) against ωB97M-V": {"on_each_member's_sign": {"agree": 4, "disagree": 0}, "on_each_pair's_order": {"agree": 5, "disagree": 0, "too_close_to_tell": 1}, "mean_difference": 1.43, "mean_absolute_difference_as_percent_of_the_mean_size": 3.8, "mean_absolute_difference_in_changes_between_members_as_percent_of_their_mean_size": 1.2}, "CCSD(T) against ωB97M-V": {"on_each_member's_sign": {"agree": 4, "disagree": 0}, "on_each_pair's_order": {"agree": 5, "disagree": 0, "too_close_to_tell": 1}, "mean_difference": 2.7, "mean_absolute_difference_as_percent_of_the_mean_size": 8.0, "mean_absolute_difference_in_changes_between_members_as_percent_of_their_mean_size": 5.5}, "ωB97M-V in C-PCM against ωB97M-V": {"on_each_member's_sign": {"agree": 4, "disagree": 0}, "on_each_pair's_order": {"agree": 5, "disagree": 0, "too_close_to_tell": 1}, "mean_difference": -1.17, "mean_absolute_difference_as_percent_of_the_mean_size": 3.2, "mean_absolute_difference_in_changes_between_members_as_percent_of_their_mean_size": 2.5}}}]}